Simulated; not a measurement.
{"formula": "CdZnO2", "space_group": "I-42d", "property": "effective masses", "method": {"name": "r²SCAN without spin–orbit coupling or phonons, as the bare bands' conductivity masses, averaged over each edge's carriers at 300 K", "program": "The DFT code and BoltzTraP2 26.3.1"}, "notes": ["A carrier's mass is the harmonic mean over directions.", "The distance to the next band is the least at one k-point, among the states within 0.1 eV of the edge.", "A density-of-states mass gives the effective density of states at 300 K, and can lie under the conductivity mass where a band isn't parabolic.", "The remaining notes are on the crystal's structure and ground state.", "The gap of an oxide of Zn, Cd, In or tetravalent Sn in r²SCAN is often half the real one."], "caution": "Some of these results are doubtful; see the notes after them.", "values": {"electron_mass_mₑ": 0.11, "electron_masses_by_direction_mₑ": {"in the ab plane": 0.11, "along c": 0.1}, "electron_density_of_states_mass_mₑ": 0.095, "effective_density_of_conduction_states_at_300_K_per_cm3": 7.4e+17, "conduction_bottom_at": "Γ", "distance_to_the_next_conduction_band_eV": 4.89, "hole_mass_mₑ": 1.6, "hole_masses_by_direction_mₑ": {"in the ab plane": 1.6, "along c": 1.5}, "hole_density_of_states_mass_mₑ": 2.1, "effective_density_of_valence_states_at_300_K_per_cm3": 7.8e+19, "valence_top_at": "Γ", "distance_to_the_next_valence_band_eV": 0.0}, "structure": {"cell": {"a": 4.87, "c": 9.325}, "sites": [["Cd", "4a", 0, 0, 0], ["Zn", "4b", 0, 0, 0.5], ["O", "8d", 0.2898, 0.25, 0.125]], "relaxed_in": "r²SCAN", "starting_structure": "a calculated one from the Alexandria database"}, "ground_state": {"method": "r²SCAN", "program": "dft", "energy_above_hull_meV_per_atom": 56, "magnetic_order": "none"}, "notes_on_the_results": {"notes": ["The gap of these bands, 0.35 eV, is well under HSE06's with spin–orbit coupling, 1.44, so a light band's mass is probably too light.", "The remaining notes are on the crystal's structure and ground state.", "Another structure of this formula, one from Alexandria in space group Pna2_1, lies 15 meV per atom below the crystal."], "on_the_method": {"known_error": "These bands' gap is far from HSE06's, which our tests don't cover, and a light band's mass can then be off by a factor of two or more."}}, "run_times": {"this_property": ["r²SCAN single point with band energies, 4 runs (8 atoms, 200 k-points): from 10 s (bands at 39 k-points) to 24 s (bands at 240 k-points) on 4 vCPUs (AMD EPYC), summing to 70 s.", "r²SCAN single point with band energies, 2 runs (8 atoms, 200 k-points, bands at 320 k-points): 8 to 18 s each on 16 vCPUs (AMD EPYC).", "BoltzTraP2, band interpolation and Boltzmann transport (8 atoms, 4 bands, 460 irreducible k-points): 17 s on 4 vCPUs (AMD EPYC).", "Together these used 13 vCPU-minutes."]}}